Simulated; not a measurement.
{"formula": "PuCuPF", "space_group": "P4/nmm", "property": "band gap", "method": {"name": "HSE06, without phonons or spin–orbit coupling", "program": "dft", "known_error": "In our tests HSE06 left no gap in two magnets that are measured to have one of about 1 eV or more."}, "notes": ["The calculation keeps the crystal's symmetry, so it could miss a gap that needs orbitals or charges to order, or atoms to pair.", "The remaining notes are on the crystal's structure and ground state.", "A partly filled 5f shell has several states in r²SCAN, and a calculation can end in one that is up to 0.1 eV per atom above the lowest, with another gap and another ranking of the magnetic orders. In our tests, r²SCAN's volumes for metals with moments on plutonium ran from 6% too small to 10% too large.", "The ground state's moments on plutonium are the spins alone, without the orbital moments that spin–orbit coupling brings. The real moments on plutonium, and their order, may be quite different, and in many such metals they vanish.", "DFT can miss strong correlation in the 5f bands of plutonium, so the real states at the Fermi level may be quite different.", "r²SCAN can give a metal moments that are too large, or that the real one lacks, and can choose the wrong order."], "caution": "The crystal's structure or ground state is in some doubt; see the notes after the results.", "values": {"band_gap_eV": 0.0}, "structure": {"origin_choice": 2, "cell": {"a": 3.839, "c": 8.427}, "sites": [["Pu", "2c", 0.25, 0.25, 0.3071], ["Cu", "2a", 0.75, 0.25, 0], ["P", "2c", 0.25, 0.25, 0.8312], ["F", "2b", 0.75, 0.25, 0.5]], "relaxed_in": "r²SCAN", "starting_structure": "a calculated one from the Alexandria database"}, "ground_state": {"method": "r²SCAN", "program": "dft", "energy_above_hull_meV_per_atom": 0, "band_gap_eV": 0.0, "band_gap_with_spin_orbit_eV": 0.0, "magnetic_order": "ferromagnetic", "kind_of_order_is_decided_in_this_method": false}, "notes_on_the_results": {"notes": ["The valence and conduction bands overlap, by at least 0.36 eV.", "It isn't counted as a half-metal in HSE06: the minority spin has a gap of 0.26 eV, but the Fermi level lies at or beyond its upper edge.", "The remaining notes are on the crystal's structure and ground state.", "Relaxing the crystal in its magnetic order failed or led to another order, so its structure is not its own minimum.", "A distortion to a lower symmetry shifts atoms by up to 0.02 Å, which is averaged out in the structure that is given.", "The ground state's bands, in r²SCAN, touch or overlap only slightly, and that functional can close a real gap."]}, "run_times": {"this_property": ["HSE06 single point with band energies, 4 runs (8 atoms, 147 k-points, bands at 17 k-points, spin-polarised): 8.8 to 17 min each on 16 vCPUs (Intel Xeon), summing to 53 min.", "PBEsol+U single point, 4 runs (8 atoms, 18 k-points, spin-polarised): 11 to 50 s each on 4 vCPUs (Intel Xeon), summing to 88 s.", "PBEsol+U search for the lowest filling of the orbitals (8 atoms, 18 k-points, spin-polarised, light settings): 2.8 min on 4 vCPUs (Intel Xeon).", "Together these used 14 vCPU-hours."]}}